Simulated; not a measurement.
{"material": "amorphous Si₇₂H₂₂N₆ at 1.981 g/cm³", "nominal_atomic_percent": {"H": 22.0, "N": 6.0, "Si": 72.0}, "how_its_cells_were_made": "Learned potentials (NEPs) cooled 6 melts of about 118 atoms (starting temperature 2100 to 2300 K) at 4.7 to 20 K/ps, at the stated density. Of several coolings of each, the amorphous one of lowest energy was annealed by the learned potential PET-MAD. The amorphous ones were 6 from NEP89. VASP, in r²SCAN+rVV10 without spin, then relaxed each glass's atoms at 0 K. Springs hindered gas molecules from forming while it was hot. The density is an input. So fast a quench leaves far more dangling bonds than a real film has, and the composition may really crystallise or unmix.", "cell": "Number 2 of 6. One cell's values scatter about the glass's.", "atoms_in_the_cell": {"H": 27, "N": 7, "Si": 87}, "structure": {"method": "A learned potential's quench, last relaxed in r²SCAN+rVV10 by our DFT code.", "cubic_cell_side_angstrom": 12.913, "positions_angstrom": {"H": [[3.32, 1.54, 6.0], [2.86, 9.49, 11.87], [5.51, 12.07, 6.52], [2.7, 7.21, 5.26], [3.26, 7.49, 0.51], [5.19, 11.19, 2.28], [12.2, 10.0, 7.1], [6.39, 8.03, 3.73], [5.95, 5.9, 4.86], [2.86, 11.3, 8.94], [1.93, 1.31, 1.96], [4.81, 7.94, 5.58], [6.18, 6.83, 0.84], [6.4, 3.67, 1.35], [4.6, 10.02, 11.01], [4.73, 8.59, 8.93], [6.23, 3.17, 4.45], [2.25, 9.71, 2.7], [6.28, 8.36, 10.43], [6.88, 6.23, 11.13], [2.02, 12.5, 0.8], [3.46, 10.46, 6.68], [6.36, 10.51, 4.89], [4.08, 11.97, 4.81], [4.93, 0.57, 0.62], [6.22, 9.58, 1.09], [2.43, 5.75, 3.9]], "N": [[10.85, 5.31, 3.14], [2.8, 12.08, 9.58], [4.17, 12.75, 4.17], [3.99, 2.62, 3.61], [11.91, 4.7, 11.58], [4.75, 0.79, 1.6], [12.48, 6.44, 9.54]], "Si": [[9.21, 2.87, 2.05], [11.69, 4.88, 6.63], [9.08, 1.97, 8.13], [5.77, 12.7, 7.85], [12.41, 1.6, 0.01], [2.2, 6.77, 12.65], [10.57, 10.05, 4.68], [4.2, 2.33, 2.02], [3.97, 0.42, 9.23], [8.49, 9.53, 8.01], [12.63, 10.99, 4.26], [10.36, 9.01, 9.43], [8.17, 5.7, 10.56], [9.19, 1.67, 10.47], [5.56, 6.74, 6.03], [1.57, 9.58, 11.13], [2.53, 4.66, 8.86], [9.25, 2.82, 4.38], [10.96, 1.37, 5.05], [12.45, 7.95, 8.64], [1.61, 4.89, 0.93], [8.81, 0.59, 1.75], [11.0, 7.85, 4.96], [12.62, 2.89, 5.81], [5.11, 1.03, 11.14], [7.67, 7.36, 7.08], [3.37, 1.34, 4.52], [11.49, 1.54, 10.79], [7.74, 4.2, 0.87], [8.87, 9.77, 3.1], [0.19, 5.02, 8.72], [12.02, 6.62, 3.18], [12.38, 12.88, 7.67], [8.83, 8.19, 0.04], [8.91, 6.86, 5.16], [8.52, 12.33, 10.61], [7.6, 6.57, 1.23], [1.79, 8.69, 8.93], [0.29, 8.01, 12.38], [12.28, 0.17, 3.44], [3.3, 6.0, 10.75], [9.75, 7.34, 11.0], [1.5, 0.36, 12.55], [6.12, 3.97, 8.35], [12.49, 4.0, 0.18], [8.29, 11.97, 0.0], [10.55, 11.28, 0.02], [12.36, 8.34, 1.67], [7.14, 2.14, 5.01], [12.28, 12.45, 9.88], [11.31, 3.88, 2.2], [10.19, 0.23, 6.94], [7.78, 7.69, 3.31], [4.89, 4.79, 11.85], [7.68, 11.17, 4.6], [0.69, 1.93, 7.69], [1.44, 11.87, 10.69], [10.57, 11.09, 10.58], [5.23, 12.57, 2.82], [1.19, 5.39, 3.16], [10.07, 4.94, 4.69], [10.08, 4.16, 8.27], [1.36, 1.34, 3.34], [5.94, 3.18, 10.57], [12.54, 7.16, 6.45], [0.96, 9.27, 3.31], [3.81, 7.41, 9.01], [7.17, 9.9, 12.9], [0.22, 11.04, 6.53], [2.96, 1.92, 11.65], [11.72, 3.74, 10.08], [8.06, 3.53, 11.5], [10.32, 9.42, 1.31], [11.88, 6.42, 11.18], [11.14, 0.19, 1.41], [7.35, 0.28, 3.58], [1.54, 8.12, 5.38], [2.47, 2.34, 9.25], [6.05, 9.77, 10.84], [0.3, 3.33, 3.59], [7.06, 11.13, 9.19], [2.13, 9.83, 6.92], [4.41, 5.54, 7.69], [6.84, 1.91, 7.33], [9.25, 11.02, 6.35], [8.03, 5.37, 8.3], [3.42, 3.61, 0.29]]}}, "density": {"method": "It's an input.", "g_per_cm3": 1.98}, "pressure": {"method": "The static pressure at that density, in r²SCAN+rVV10 by our DFT code.", "known_error": "It was within 1.5 GPa of VASP's in 19 films. It depends on the quench, and isn't a prediction of a deposited film's stress.", "gpa": 0.8}, "thermal_conductivity": {"method": "Calculated by the harmonic theory of Allen and Feldman, in r²SCAN+rVV10 without spin, by our plane-wave PAW DFT code. That relaxed the cell's atoms again at its volume, to 0.003 eV/Å, and found its force constants by perturbation theory, at 500 eV and the k-point (¼, ¼, ¼). They were interpolated to 4×4×4 wavevectors. The long-ranged forces of the Born charges are left out in this cell, where the filled and empty levels at that k-point, which may be a defect's, lie within 0.5 eV, and the levels there are smeared by 0.05 eV. A mode's diffusivity sums its couplings to the others by the heat flux, and we gave that sum's delta function a Gaussian's standard deviation of 1.1 meV, which is four spacings of the lower half of the modes. The modes have Bose–Einstein statistics, and the structure is frozen at every temperature. Anharmonicity, the long free paths of sound waves, any electrons' heat and a film's interfaces are left out.", "known_error": "It failed its check, and can read far too low. For 17 films of silicon nitride, silicon and carbon at room temperature, it gave a median 0.7 of the measured value, and 0.4 to 1.0 for eight in ten. It told them apart no better than one constant does. Hydrogenated silicon came out at a third of the measured value, and a bulk diamond-like carbon at under a tenth. Three carbon films read 0.8 to 1.5 at room temperature, and 0.4 to 0.9 at 100 K.", "at_300_k_w_per_m_k": 0.523, "along_x_y_and_z_at_300_k_w_per_m_k": [0.397, 0.643, 0.529], "by_temperature_w_per_m_k": {"100 K": 0.322, "150 K": 0.414, "200 K": 0.469, "250 K": 0.502, "300 K": 0.523, "400 K": 0.547, "500 K": 0.559, "600 K": 0.566}}, "run_times": ["r²SCAN+rVV10 relaxation, perturbation theory and Allen–Feldman sums in our DFT code (121 atoms): 2,066 s on 16 vCPUs (AMD EPYC)."]}